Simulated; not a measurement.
{"formula": "AgIn4Ga2", "space_group": "Cc", "property": "relaxed structure and formation energy", "method": {"name": "r²SCAN", "program": "dft", "known_error": "On alloys and other crystals with few anions or none in our tests, it missed measured formation enthalpies by 0.05 eV per atom and volumes by 1.5% on average. Its competing phases and elements may have used any of our builds. Put on one zero, their energies agreed within 0.13 meV per atom in nine of ten, but about one magnetic run in fifty ended in another state."}, "notes": ["The hull is built from a list of measured and predicted phases of these elements, in the same method. Most of those were relaxed by a learned potential and then loosely by DFT, which in a few left the potential's cell as it was.", "In our tests the cohesive energies of 22 transition metals missed by 0.4 eV per atom on average, and a compound carries its elements' errors in proportion.", "The states at the Fermi level are averaged over about 0.1 eV.", "A label such as In1 counts that element's sites, in the structure's order.", "The formation energy is relative to fcc Ag, tetragonal In and α-Ga.", "Our list of phases has no other structure of this formula, so none was compared."], "caution": "Some of these results are doubtful; see the notes after them.", "values": {"formation_energy_eV_per_atom": 0.038, "energy_above_hull_meV_per_atom": 66, "cohesive_energy_eV_per_atom": 2.55, "band_gap_eV": 0.0, "states_at_fermi_level_per_eV_per_atom": 0.36, "unenhanced_sommerfeld_coefficient_mJ_per_K2_per_mol_of_atoms": 0.85, "density_g_per_cm3": 7.02, "volume_Å3_per_atom": 23.87, "magnetic_order": "none", "dimensions_of_bonding": 3, "is_polar": true, "nearest_neighbours_Å": {"Ga–Ga": 2.65, "Ag–Ga": 2.71, "Ag–In": 2.75, "In–Ga": 2.77}, "neighbours": {"Ag": "1 Ga at 2.71 Å and 6 In at 2.75 to 2.84 Å", "In1": "2 Ag at 2.78 and 2.81 Å, 3 Ga (1 at 2.84, 1 at 3.03 and 1 at 3.15 Å) and 4 In (1 at 3.31, 2 at 3.55 and 1 at 3.64 Å)", "In2": "1 Ag at 2.77 Å, 3 Ga (1 at 2.79, 1 at 2.88 and 1 at 3.15 Å) and 1 In at 3.25 Å", "In3": "4 Ga at 2.77 to 3.04 Å, 1 Ag at 2.84 Å and 2 In at 3.30 and 3.31 Å", "In4": "2 Ag at 2.75 and 2.83 Å, 2 Ga at 2.81 and 2.97 Å and 4 In (1 at 3.25, 1 at 3.30 and 2 at 3.46 Å)", "Ga1": "1 Ga at 2.65 Å, 1 Ag at 2.71 Å and 6 In at 2.84 to 3.03 Å", "Ga2": "1 Ga at 2.65 Å and 6 In at 2.77 to 3.15 Å"}, "lowest_mixture_of_other_formulas": [{"formula": "Ag3In8Ga", "space_group": "Pm-3m", "share_of_atoms": 0.571, "formation_energy_eV_per_atom": -0.05, "structure_is_from": "Alexandria"}, {"formula": "Ga", "share_of_atoms": 0.238}, {"formula": "In", "share_of_atoms": 0.191}], "energy_above_that_mixture_meV_per_atom": 66}, "structure": {"cell": {"a": 8.815, "b": 15.285, "c": 6.562, "beta": 130.88}, "sites": [["Ag", "4a", 0, 0.1241, 0], ["In", "4a", 0.1025, 0.0444, 0.7238], ["In", "4a", 0.1195, 0.4431, 0.0982], ["In", "4a", 0.392, 0.2945, 0.779], ["In", "4a", 0.3489, 0.2221, 0.213], ["Ga", "4a", 0.2892, 0.123, 0.5452], ["Ga", "4a", 0.54, 0.1211, 0.0798]], "relaxed_in": "r²SCAN", "before_relaxation": {"source": "a calculated one from the Alexandria database", "space_group": "Cc", "cell": {"a": 8.265, "b": 13.954, "c": 6.961, "beta": 125}, "sites": [["Ag", "4a", 0, 0.1613, 0], ["In", "4a", 0.0284, 0.0461, 0.6603], ["In", "4a", 0.0999, 0.3672, 0.0778], ["In", "4a", 0.2237, 0.3988, 0.6262], ["In", "4a", 0.359, 0.2186, 0.0081], ["Ga", "4a", 0.1977, 0.1866, 0.4731], ["Ga", "4a", 0.3795, 0.0057, 0.1676]]}}, "notes_on_the_results": {"notes": ["DFT reaches this structure both by itself and after a learned potential has taken the relaxation's first steps. No distortion of lower symmetry was looked for, except any that an order of spins or orbitals brings, so the crystal may be unstable against one.", "The crystal's relaxation moved far from the starting structure.", "No moments survive from a start with parallel spins."]}, "run_times": {"relaxation_and_ground_state": ["The learned potential PET-MAD, first guess at the structure, which DFT may not use (14 atoms): 11 s on 4 vCPUs (Intel Xeon).", "r²SCAN single point, 3 runs (14 atoms): from 21 s (96 k-points, light settings) to 39 s (36 k-points, spin-polarised) on 4 vCPUs (Intel Xeon), summing to 91 s.", "r²SCAN single point, 2 runs (14 atoms): 11 s (96 k-points, spin-polarised, light settings) and 20 s (288 k-points) on 16 vCPUs (AMD EPYC).", "r²SCAN relaxation, 6 runs (14 atoms): from 15 s (45 k-points, 9 steps) to 2.2 min (150 k-points, 31 steps) on 16 vCPUs (AMD EPYC), summing to 5.7 min.", "r²SCAN single point with band energies (14 atoms, 144 k-points, bands at 215 k-points): 29 s on 16 vCPUs (AMD EPYC).", "Together these used 1.9 vCPU-hours."]}}